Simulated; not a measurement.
{"formula": "Mg4CuAg3", "space_group": "P4/mmm", "property": "orbital make-up of the electronic states", "method": {"name": "r²SCAN, with Löwdin's projections of the states", "program": "our DFT code", "known_error": "In our tests on 61 crystals, our DFT code and VASP agreed within 0.05 eV on a centre and 1 point on a share nine times in ten, but another choice of orbitals often changes a share by 10 to 60% of itself, and typically moves a centre by 0.1 eV, or by 0.3 for an early metal's d and 0.7 for a metal's p."}, "notes": ["Our DFT code projects the states on free atoms' orbitals, made orthogonal by Löwdin's method, and our own script averages over energy, so counts and shares are approximate.", "A shell's centre is the mean energy of the middle 80% of its filled states, over all its element's atoms, and its marks are the means around their 10% and 90% points. Its count includes its share of the bonds, so a formally empty shell has one too.", "Energies are from the Fermi level, and states are counted down to −12 eV. A shell may have gaps between its marks, so its centre is a mean and needn't be a level. Weight in a distant band can pull a mark far out, and the centre too.", "Densities of states are of both spins, and are converged to about 5%, except beside narrow peaks and in dips. Those at the Fermi level are averaged over about 0.1 eV, so beside a steep edge they take in its tail."], "caution": "Some of these results are doubtful; see the notes after them.", "values": {"filled_shells": {"Cu 3d": {"electrons_per_atom": 9.9, "centre_eV": -3.08, "lower_mark_eV": -3.6, "upper_mark_eV": -2.6}, "Ag 4d": {"electrons_per_atom": 9.9, "centre_eV": -5.42, "lower_mark_eV": -6.1, "upper_mark_eV": -4.7}}, "states_at_the_fermi_level_per_eV_per_atom": 0.3, "mean_states_per_eV_per_atom_in_ranges_from_the_fermi_level": {"−1.5 to 0 eV": 0.31, "−0.3 to 0 eV": 0.28, "0 to 0.3 eV": 0.27, "0 to 1.5 eV": 0.25}, "shares_at_the_fermi_level_percent": {"Ag 4d": 3, "Cu 3d": 2, "the rest": 94}, "states_at_the_fermi_level_per_eV_per_atom_of_its_element": {"Cu 3d": 0.057, "Ag 4d": 0.027}}, "structure": {"cell": {"a": 3.245, "c": 13.159}, "sites": [["Mg", "2g", 0, 0, 0.1142], ["Mg", "2g", 0, 0, 0.3711], ["Cu", "1c", 0.5, 0.5, 0], ["Ag", "1d", 0.5, 0.5, 0.5], ["Ag", "2h", 0.5, 0.5, 0.2421]], "relaxed_in": "r²SCAN", "starting_structure": "a calculated one from the Alexandria database"}, "ground_state": {"method": "r²SCAN", "program": "our DFT code", "energy_above_hull_meV_per_atom": 18, "magnetic_order": "none"}, "notes_on_the_results": {"notes": ["Within 1.5 eV of the Fermi level the density of states, per eV and atom and averaged over about 0.1 eV, is highest (0.33) at −1.10 eV. Within 1.5 eV of the Fermi level it is lowest (0.23) at +1.10 eV.", "The rest of the states lies in shells that aren't named, such as most elements' outer s, or in no orbital, as between the atoms. At the Fermi level it is so large that the named shells are a poor description. Most metals' empty p shells aren't projected on, so their neighbours' counts and shares take in part of that weight."]}, "run_times": {"this_property": ["Our DFT code, r²SCAN single point with density of states (8 atoms, 363 k-points, 2,000-point k-mesh for the density of states): 32 s on 4 vCPUs (AMD EPYC)."]}}